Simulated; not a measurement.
{"formula": "Ba3SrTa2O9", "space_group": "P6_3/m", "property": "dielectric response", "method": {"name": "r²SCAN perturbation theory, at 0 K", "program": "dft", "known_error": "In our tests against measurements, in r²SCAN, electronic permittivities under 5, in transition metals' compounds, were typically 10% off (4 crystals), and static ones under 20 were 4% off (85, mostly measured at room temperature)."}, "notes": ["The indices and the reflectance, at normal incidence, hold well below the gap and above the vibrations, and the polarisability is by Clausius and Mossotti's relation. A single permittivity is a mean over directions, and the single index and the reflectance follow from the mean electronic permittivity. The principal indices are listed lowest first, and the birefringence is their spread.", "Tensors have x along a and y in the plane of a and b, and a Born tensor is that of the atom at its site's listed position, with a row for each direction of the field. An element's sites are numbered in the structure's order.", "The listed frequencies are harmonic, at Γ and transverse, with each degenerate set given once. Stability away from Γ wasn't calculated.", "The values leave out spin–orbit coupling.", "The remaining notes are on the crystal's structure and ground state.", "In a wide-gap oxide of Ti, V, Nb, Ta, Mo or W, the gap in r²SCAN is typically 0 to 15% below the measured edge of absorption, by our tests."], "structure": {"cell": {"a": 6.084, "c": 15.465}, "sites": [["Ba", "2a", 0, 0, 0.25], ["Ba", "4f", "1/3", "2/3", 0.1194], ["Sr", "2b", 0, 0, 0], ["Ta", "4f", "1/3", "2/3", 0.6544], ["O", "6h", 0.4758, 0.0452, 0.25], ["O", "12i", 0.1147, 0.3551, 0.5986]], "relaxed_in": "r²SCAN", "starting_structure": "a measured one from the Crystallography Open Database"}, "values": {"static_permittivity": 19.6, "electronic_permittivity": 3.71, "ionic_permittivity": 15.9, "refractive_index": 1.93, "principal_refractive_indices": [1.868, 1.953, 1.953], "birefringence": 0.085, "reflectance_below_the_gap": 0.1, "electronic_polarisability_Å3_per_formula_unit": 28.1, "static_permittivity_tensor": [[19.3, 0, 0], [0, 19.3, 0], [0, 0, 20.2]], "electronic_permittivity_tensor": [[3.82, 0, 0], [0, 3.82, 0], [0, 0, 3.49]], "born_charges_e": [{"site": "Ba1", "mean": 2.64, "tensor": [[3.01, -0.01, 0], [0.01, 3.01, 0], [0, 0, 1.9]]}, {"site": "Ba2", "mean": 2.77, "tensor": [[3.02, -0.11, 0], [0.11, 3.02, 0], [0, 0, 2.28]]}, {"site": "Sr", "mean": 3.0, "tensor": [[2.78, 0.17, 0], [-0.17, 2.78, 0], [0, 0, 3.45]]}, {"site": "Ta", "mean": 5.03, "tensor": [[5.17, 0.11, 0], [-0.11, 5.17, 0], [0, 0, 4.76]]}, {"site": "O1", "mean": -2.41, "tensor": [[-1.78, -0.28, 0], [-0.25, -2.98, 0], [0, 0, -2.46]]}, {"site": "O2", "mean": -2.34, "tensor": [[-1.84, -0.42, -0.14], [-0.38, -3.17, -0.87], [-0.14, -1.01, -2.01]]}], "infrared_active_frequencies_cm-1": [56, 81, 97, 120, 149, 178, 179, 224, 288, 308, 315, 434, 493, 647, 771], "permittivity_that_each_adds": [3.38, 0.27, 2.45, 3.97, 0.09, 1.11, 0.49, 0.0, 1.0, 1.05, 1.02, 0.06, 0.37, 0.62, 0.05], "other_optical_frequencies_cm-1": [29, 38, 41, 42, 79, 86, 91, 93, 97, 114, 121, 126, 128, 150, 151, 164, 167, 168, 186, 211, 224, 235, 264, 266, 299, 309, 317, 324, 347, 355, 364, 435, 443, 443, 540, 540, 587, 647, 653, 653, 807, 809, 817], "highest_polar_longitudinal_frequency_cm-1": 799}, "ground_state": {"method": "r²SCAN", "program": "dft", "energy_above_hull_meV_per_atom": 0, "magnetic_order": "none"}, "notes_on_the_results": {"notes": ["Of the 15.9 that the ions add to the mean permittivity, 3.97 comes from the vibration at 120 cm⁻¹ (kinetic energy 59% Ba, 29% O and 11% Ta), 3.38 from that at 56 cm⁻¹ (66% Ba and 23% Ta) and 2.45 from that at 97 cm⁻¹ (79% Ba and 10% O). The polar vibrations' mean frequency, weighted by what each adds and taken over inverse squares, is 95 cm⁻¹.", "The lowest optical vibration's kinetic energy is 50% O, 27% Ba and 23% Ta, and the highest one's 98% O.", "The structure's symmetry forbids piezoelectricity."]}, "run_times": {"this_property": ["r²SCAN DFPT Γ-point phonons, permittivity and Born charges with their ground state (30 atoms, 32 k-points, further k-points of its own for the field's response): 82 s on 16 vCPUs (AMD EPYC)."]}}